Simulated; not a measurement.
{"formula": "URu2Si2", "space_group": "I4/mmm", "property": "Mössbauer parameters", "of": {"nucleus": "99Ru"}, "method": {"name": "r²SCAN", "program": "dft", "known_error": "In our tests its isomer shifts missed 11 measured ones by 0.06 mm/s on average, of a range of 1.9."}, "notes": ["The parameters are for atoms at rest. Velocities are for the γ ray of 89.4 keV. The coupling is eQVzz, for the excited level's tabulated quadrupole moment Q of +231 mb (Stone, IAEA, INDC(NDS)-0833, 2021).", "The hyperfine field rests on the calculated magnetic order, leaves out its orbital and dipolar parts, which can be as large, and isn't given as a value. In our tests on two oxides, with parallel spins, it was 0.9 and 2.9 times the measured one.", "The isomer shift is against Ru metal, from the density at the nucleus by a straight line that is fitted to the measured shifts of 11 sites. Four of those are complex ions, which we calculated in salts of our own choice. We haven't compared this nucleus's calculated couplings with measured ones.", "Spin–orbit coupling is left out, which can move the gradients at and beside U. In our tests it moved some heavy elements' by next to nothing, and Bi's in Bi₂Se₃ by over half.", "The gradients are those of the magnetic state, whose order, uneven filling of the orbitals or slight distortion can give a site a gradient or an asymmetry that the structure's symmetry forbids.", "The remaining notes are on the crystal's structure and ground state.", "A partly filled 5f shell has several states in r²SCAN, and a calculation can end in one that is up to 0.1 eV per atom above the lowest, with another gap and another ranking of the magnetic orders. In our tests, r²SCAN's volumes for metals with moments on uranium ran from 4% too small to 7% too large.", "DFT can miss strong correlation in the 5f bands of uranium, so the real states at the Fermi level may be quite different.", "r²SCAN can give a metal moments that are too large, or that the real one lacks, and can choose the wrong order."], "caution": "The crystal's structure or ground state is in some doubt; see the notes after the results.", "structure": {"cell": {"a": 4.165, "c": 9.554}, "sites": [["U", "2a", 0, 0, 0], ["Ru", "4d", 0, 0.5, 0.25], ["Si", "4e", 0, 0, 0.3702]], "relaxed_in": "r²SCAN", "starting_structure": "a measured one from the Crystallography Open Database"}, "values": {"sites": {"Ru": {"isomer_shift_mm_per_s": -0.24, "quadrupole_coupling_mm_per_s": 0.18, "Vzz_1e21_V_per_m2": 2.37, "asymmetry": 0, "Vzz_axis": "along c", "contact_hyperfine_field_T": null}}}, "ground_state": {"method": "r²SCAN", "program": "dft", "energy_above_hull_meV_per_atom": 0, "magnetic_order": "ferromagnetic", "kind_of_order_is_decided_in_this_method": false}, "notes_on_the_results": {"notes": ["At Ru the calculation gives a contact hyperfine field of −0.2 T, counted as positive along the crystal's net spin moment.", "By Löwdin's projections, Ru's d orbitals hold 7.46 electrons, and dxy + dx²−y² − (dxz + dyz)/2 − dz² is −0.11, with z along the axis of Vzz. These counts move charge from anions to cations, so they compare only between sites with like neighbours, and to about 0.03 electron. A positive imbalance makes Vzz more positive, but uneven p orbitals, which aren't counted, often outweigh it.", "The remaining notes are on the crystal's structure and ground state.", "The ground state's moments on uranium are the spins alone, without the orbital moments that spin–orbit coupling brings. The real moments on uranium, and their order, may be quite different, and in many such metals they vanish.", "The magnetic order is undecided, since the lowest states are too close to rank with confidence."]}, "run_times": {"this_property": ["r²SCAN single point with electric field gradients (5 atoms, 4,800 k-points, spin-polarised): 45 s on 16 vCPUs (AMD EPYC).", "r²SCAN single point with electric field gradients (5 atoms, 2,304 k-points, spin-polarised): 1.7 min on 4 vCPUs (AMD EPYC).", "r²SCAN single point (5 atoms, 1,152 k-points, spin-polarised): 49 s on 4 vCPUs (AMD EPYC).", "Together these used 22 vCPU-minutes."]}}